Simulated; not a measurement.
{"formula": "CaMg2P2", "space_group": "P-3m1", "property": "Seebeck coefficient against doping and temperature", "of": {"carriers": "holes"}, "method": {"name": "Boltzmann equation at a constant relaxation time, on HSE06's bands with spin–orbit coupling, as our own script fitted them to its levels and r²SCAN's", "program": "The DFT code and BoltzTraP2 26.3.1", "known_error": "In our only tests with gaps over 1 eV in r²SCAN, on three oxides and TiCoSb, whose gaps reach 2.2 eV, it fell short of all 14 measured coefficients, typically by a third."}, "notes": ["BoltzTraP2 interpolated the bands from 288 k-points that symmetry leaves distinct, and misses further points near the edges by about 1 meV.", "Each mass is that of one parabolic band with as many holes and the same conductivity or Seebeck coefficient.", "The values without an axis are for grains of all orientations side by side.", "While one sign of carrier conducts, the coefficient depends on how the relaxation time changes with energy, and not on its length. The second set of values has scattering in proportion to the density of states, which in doped crystals missed measurements by more, nearly always falling short, and sometimes had the wrong sign.", "Doping only moves the Fermi level in the static crystal's bands, which is crude at 10²¹ per cm³. Phonon drag and polarons are left out, and whether the crystal can be so doped or so heated isn't calculated.", "The remaining notes are on the crystal's structure and ground state.", "The gap in r²SCAN is typically 20 to 30% too narrow, by our tests."], "caution": "Some of these results are doubtful; see the notes after them.", "structure": {"cell": {"a": 4.231, "c": 6.948}, "sites": [["Ca", "1a", 0, 0, 0], ["Mg", "2d", "1/3", "2/3", 0.3651], ["P", "2d", "1/3", "2/3", 0.7463]], "relaxed_in": "r²SCAN", "starting_structure": "a calculated one, made by putting other elements into a structure from the Materials Project or the Crystallography Open Database and relaxing it with the learned potential PET-OMat"}, "values": {"net_doping_per_cm3": [1e+18, 1e+19, 1e+20, 1e+21], "seebeck_coefficient_microvolt_per_K": {"300 K": [427, 237, 100, 47], "600 K": [560, 365, 199, 90], "900 K": [649, 453, 269, 126]}, "seebeck_coefficient_with_scattering_by_density_of_states_microvolt_per_K": {"300 K": [359, 171, 28, 21], "600 K": [461, 266, 96, 41], "900 K": [535, 338, 157, 59]}, "seebeck_coefficient_by_axis_microvolt_per_K": {"a": {"300 K": [448, 259, 130, 51], "600 K": [604, 409, 236, 98], "900 K": [688, 490, 301, 136]}, "c": {"300 K": [419, 227, 82, 40], "600 K": [533, 338, 169, 79], "900 K": [616, 420, 238, 110]}}, "conductivity_over_relaxation_time_1e18_per_ohm_m_s": {"300 K": [0.058, 0.56, 4.4, 34], "600 K": [0.045, 0.44, 4.0, 33], "900 K": [0.039, 0.38, 3.7, 32]}, "conductivity_over_relaxation_time_by_axis_1e18_per_ohm_m_s": {"a": {"300 K": [0.025, 0.25, 2.4, 30], "600 K": [0.026, 0.26, 2.6, 29], "900 K": [0.027, 0.27, 2.7, 28]}, "c": {"300 K": [0.12, 1.2, 8.2, 41], "600 K": [0.084, 0.82, 6.7, 40], "900 K": [0.062, 0.61, 5.5, 38]}}, "fermi_level_below_the_valence_band_top_eV": {"300 K": [-0.06, 0.0, 0.1, 0.31], "600 K": [-0.2, -0.08, 0.07, 0.3], "900 K": [-0.36, -0.18, 0.01, 0.28]}, "conductivity_mass_in_electron_masses": {"300 K": [0.48, 0.5, 0.65, 0.84], "600 K": [0.62, 0.63, 0.71, 0.86], "900 K": [0.73, 0.73, 0.77, 0.89]}, "seebeck_mass_in_electron_masses": {"300 K": [0.6, 0.61, 0.77, 1.6], "600 K": [0.84, 0.85, 1.0, 1.6], "900 K": [1.1, 1.1, 1.2, 1.6]}, "highest_power_factor_over_relaxation_time_1e10_W_per_m_K2_s": {"300 K": 8.2, "600 K": 27, "900 K": 50}, "doping_at_that_power_factor_per_cm3": {"300 K": 6e+20, "600 K": 9e+20, "900 K": 1e+21}, "seebeck_coefficient_at_that_power_factor_microvolt_per_K": {"300 K": 65, "600 K": 97, "900 K": 126}, "with_a_coefficient_of_at_least_100_microvolt_per_K": {"highest_power_factor_over_relaxation_time_1e10_W_per_m_K2_s": {"300 K": 4.3, "600 K": 27}, "doping_at_that_power_factor_per_cm3": {"300 K": 1e+20, "600 K": 8e+20}, "seebeck_coefficient_at_that_power_factor_microvolt_per_K": {"300 K": 101, "600 K": 100}}, "gap_of_these_bands_eV": 2.09}, "ground_state": {"method": "r²SCAN", "program": "dft", "energy_above_hull_meV_per_atom": 0, "magnetic_order": "none"}, "notes_on_the_results": {"notes": ["The bands are r²SCAN's, corrected by a fit to HSE06's own levels at 60 k-points. Near the edges the fit misses a point that is left out of it by about 3 meV, on average.", "The bands have a gap of 2.09 eV, against a gap of 1.76 eV in r²SCAN with spin–orbit coupling.", "Within 0.3 eV of their top, the valence bands have maxima at Γ (one valley), at Γ (one valley, 0.13 eV lower) and at Γ (one valley, 0.18 eV lower).", "The highest power factor is sought among the dopings of 10¹⁷ to 10²¹ per cm³ that give the coefficient the carriers' own sign, and leave the Fermi level within 0.5 eV of the gap. At 900 K it is still rising at one of those limits. At 300 and 600 K its coefficient is under 100 μV/K in size, so the carriers' own conduction of heat would leave a poor thermoelectric."]}, "run_times": {"this_property": ["r²SCAN+SOC single point with band energies, 3 runs (5 atoms, 144 k-points): from 9 s (bands at 56 k-points) to 22 s (bands at 123 k-points) on 16 vCPUs (Intel Xeon), summing to 43 s.", "r²SCAN+SOC single point with band energies, 2 runs (5 atoms, 144 k-points): 12 s (bands at 4 k-points) and 14 s (bands at 12 k-points) on 4 vCPUs (Intel Xeon).", "Gaussian-process model of a hybrid's correction to the bands, 3 runs: 1 to 2 s each on 4 vCPUs (AMD EPYC), summing to 5 s.", "HSE06+SOC single point with band energies, 2 runs (5 atoms, 75 k-points, light settings): 55 s (bands at 20 k-points) and 65 s (bands at 28 k-points) on 16 vCPUs (Intel Xeon).", "BoltzTraP2, band interpolation and Boltzmann transport (5 atoms, 7 bands, 288 irreducible k-points): 8 s on 4 vCPUs (AMD EPYC).", "BoltzTraP2, band interpolation and search for valleys (5 atoms, 7 bands, 288 irreducible k-points): 6 s on 4 vCPUs (AMD EPYC).", "Together these used 46 vCPU-minutes."]}}